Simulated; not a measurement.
{"molecule": "Ta(OH)2", "what": "The cross section and rate for the ionisation of dihydroxotantalum by electrons, with its polarisability, in the gas", "formula": "H2O2Ta", "ligands": {"OH": "hydroxo"}, "about": "Each species is calculated as one molecule in vacuum, in its lowest form found. Molecules are chosen to fill series, and some have never been made.", "series": ["The ions of M(OH)2, in the gas", "The ions of Ta(OH)X, in the gas", "The ions of TaX2, in the gas", "The ions of TaF₂₋ₙ(OH)ₙ, in the gas", "The ions of TaCl₂₋ₙ(OH)ₙ, in the gas", "The ions of Ta(OH)ₙ, in the gas"], "method": {"structure": "The lowest form found of the neutral, a doublet, from starts that the learned potential OrbMol-v2 proposed. It was relaxed in ωB97X-D3(BJ), in PySCF.", "cross_section": "The binary-encounter-Bethe (BEB) model of Kim and Rudd (Phys. Rev. A 50, 3954), a formula with no fitted constant, on the binding and kinetic energies of Hartree–Fock orbitals from PySCF 2.15.1. Those are in def2-TZVP. The level with the largest share (88%) of the orbital that ωB97X-D3(BJ)'s ion lacks is moved to ωB97M-V's vertical ionisation energy, as is any that lies above that, and the others keep Hartree–Fock's energies, which are often too deep. The rates depend strongly on those levels, so they're rougher than the peak. It's the total over all the ions that a collision gives, but leaves out excitation followed by autoionisation. Orbitals of like energies are listed together. Atoms beyond Ne have that basis uncontracted, and SBKJC core potentials, after Huo and Kim (Chem. Phys. Lett. 319, 576). Ionisation from those cores is left out.", "on_G₀W₀'s_levels": "The same sum, on ωB97X-D3(BJ)'s orbitals in that basis, with their binding energies from PySCF's G₀W₀ (density-fitted, by analytic continuation), and with no level moved. Each estimates a band of the photoelectron spectrum, without spin–orbit coupling, though beyond about 20 eV a real band often breaks up into satellites. Levels that DFT puts deeper than 40 eV only keep DFT's energies, and are marked so. A level's make-up is Löwdin's, in the free atoms' orbitals. Each spin has levels of its own, which only roughly stand for the ion's multiplets.", "dipole_and_polarisability": "ωB97M-V without its VV10 term, in PySCF, with all electrons in x2c-TZVPPall and diffuse functions. The polarisability is the electronic part alone, from the dipole in small static fields."}, "checks_against_measurements": ["On 1 measured peak cross section of a transition metal's compound, BEB on Hartree–Fock's levels is off by 0.30 Å² (2.0%), but that is too few to judge. BEB on G₀W₀'s levels is off by 9.7%.", "The rates, and the cross sections away from the peak, aren't checked.", "On 23 measured first photoelectron bands of transition metals' compounds (mostly closed shells), G₀W₀ is off by a mean of 0.25 eV (2.6%) and at most 0.7 eV, which passes the limit of 5% that was set beforehand. Their deeper levels aren't checked.", "On 16 measured polarisabilities (of hydrides, halides, three metallocenes and OsO4), ωB97M-V is off by a mean of 0.31 Å³ (3.6%), which passes the limit of 6% that was set beforehand, as do its trends. It had no case like this one, so this counts as unchecked."], "doubts": ["Some of these results are doubtful; see the notes after them."], "vertical_ionisation_energy_eV": {"ωB97M-V": 7.32, "PBE0-D3(BJ)": 7.09, "r²SCAN-D4": 7.11, "B2GP-PLYP-D3(BJ)": 7.09, "CCSD(T)": 7.2}, "Hartree–Fock_orbitals_[binding_eV,kinetic_eV,electrons]": [[7.0, 22.4, 1, "moved to the ionisation energy"], [7.9, 22.6, 1], [8.6, 40.4, 1], [13.5, 57.5, 3], [13.7, 58.6, 1], [14.3, 54.4, 4], [17.6, 60.8, 2], [20.2, 51.9, 2], [34.7, 76.0, 2], [35.8, 73.7, 2], [47.7, 47.1, 2], [49.8, 46.1, 4], [87.8, 35.9, 2], [559.2, 794.4, 4]], "BEB_cross_section_Å²": {"8 eV": 0.129, "10 eV": 0.886, "12 eV": 1.61, "15 eV": 2.64, "20 eV": 4.45, "30 eV": 6.81, "50 eV": 8.54, "70 eV": 8.95, "100 eV": 8.74, "200 eV": 7.08, "500 eV": 4.26, "1000 eV": 2.61}, "its_peak": {"eV": 74, "Å²": 8.96}, "BEB_rate_coefficient_for_Maxwellian_electrons_m³_per_s": {"kT = 2 eV": {"value": 8.9e-16, "with_the_methods'_highest_and_lowest_ionisation_energies": [8.9e-16, 9.7e-16]}, "kT = 3 eV": {"value": 4.5e-15, "with_the_methods'_highest_and_lowest_ionisation_energies": [4.5e-15, 4.7e-15]}, "kT = 5 eV": {"value": 2e-14, "with_the_methods'_highest_and_lowest_ionisation_energies": [2e-14, 2e-14]}, "kT = 10 eV": {"value": 7.7e-14, "with_the_methods'_highest_and_lowest_ionisation_energies": [7.7e-14, 7.8e-14]}}, "on_G₀W₀'s_levels": {"G₀W₀_levels_[binding_eV,kinetic_eV,electrons,make-up]": [[6.8, 19.0, 1, "66% Ta 6s, 33% Ta 5d"], [7.4, 40.0, 1, "98% Ta 5d"], [7.6, 20.3, 1, "65% Ta 6s, 34% Ta 5d"], [12.2, 59.3, 4, "99% O 2p"], [13.0, 54.6, 4, "81% O 2p"], [16.4, 63.3, 2, "74% O 2p"], [18.8, 53.0, 2, "69% O 2p"], [30.2, 76.7, 2, "76% O 2s"], [31.1, 74.5, 2, "71% O 2s"], [44.5, 47.2, 2, "100% Ta 5p", "DFT's"], [45.5, 46.3, 4, "97% Ta 5p", "DFT's"], [79.6, 36.6, 2, "98% Ta 5s", "DFT's"], [523.2, 793.8, 4, "100% O 1s", "DFT's"]], "BEB_cross_section_Å²": {"8 eV": 0.421, "10 eV": 1.44, "12 eV": 2.3, "15 eV": 3.77, "20 eV": 5.87, "30 eV": 8.39, "50 eV": 10.2, "70 eV": 10.5, "100 eV": 10.1, "200 eV": 8.05, "500 eV": 4.79, "1000 eV": 2.92}, "its_peak": {"eV": 68, "Å²": 10.5}, "BEB_rate_coefficient_for_Maxwellian_electrons_m³_per_s": {"kT = 2 eV": 1.5e-15, "kT = 3 eV": 6.7e-15, "kT = 5 eV": 2.7e-14, "kT = 10 eV": 9.8e-14}, "agreement": "Its first level, at 6.80 eV, is 7% below ωB97M-V's vertical ionisation energy without its spin–orbit shift. Its peak is 17% above that on Hartree–Fock's levels, and its rate at kT = 3 eV is 50% above theirs."}, "in_ωB97M-V": {"dipole_moment_D": 0.03, "mean_polarisability_Å³": 10.2}, "atoms_in_ωB97X-D3(BJ)_Å": "Ta 0.000 0.000 0.000; O 1.849 -0.082 0.291; H 2.788 -0.128 0.444; O -1.851 0.077 -0.283; H -2.792 0.114 -0.421", "notes_on_the_results": {"doubts": ["The methods disagree on the spin of Ta(OH)2: the quartet is lower in PBE0-D3(BJ), by up to 0.06 eV. The relaxed Ta(OH)2 is taken as the doublet in every method.", "In the reference determinant of B2GP-PLYP-D3(BJ), Ta(OH)2 is a mixture of spins (⟨S²⟩ is 1.27, against 0.75 for a pure doublet), which makes B2GP-PLYP-D3(BJ) less sure."]}, "run_times": ["ωB97X-D3(BJ) relaxations of a neutral species, with its vibrations, and its single points in four functionals and with spin–orbit coupling, and its ions at that structure, its Hartree–Fock orbitals and its dipole in small fields, in PySCF (5 atoms): 592 s on 4 vCPUs (AMD EPYC).", "ωB97X-D3(BJ) single points of a neutral and its cation, with the neutral's Hartree–Fock orbitals and G0W0 levels, in PySCF (5 atoms): 45 s on 4 vCPUs (AMD EPYC)."]}